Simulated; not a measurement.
{"formula": "ZrFe4Al8", "space_group": "I4/mmm", "property": "relaxed structure and formation energy", "method": {"name": "r²SCAN", "program": "dft", "known_error": "On magnetic metals in our tests, it missed measured formation enthalpies by 0.08 eV per atom and volumes by 2% on average."}, "notes": ["A learned potential took the relaxation's first steps, and DFT finished it. No distortion of lower symmetry was looked for, except any that an order of spins or orbitals brings, so the crystal may be unstable against one.", "The hull is built from a list of measured and predicted phases of these elements, in the same method. Most of those were relaxed by a learned potential and then loosely by DFT, which in a few left the potential's cell as it was.", "In our tests the cohesive energies of 22 transition metals missed by 0.4 eV per atom on average, and a compound carries its elements' errors in proportion.", "The states at the Fermi level are averaged over about 0.1 eV.", "A label such as Al1 counts that element's sites, in the structure's order.", "The formation energy is relative to ω-Zr (lower in r²SCAN than its usual form), ferromagnetic bcc Fe and fcc Al.", "Our list of phases has no other structure of this formula, so none was compared.", "r²SCAN puts the magnetic metals Cr, Fe and Co too low in energy beside many of their compounds, so one that has been made can seem unstable, most of all where that element is among its competing phases. In our tests, the formation energies of CoSb, Co₂P, Zr₂Co, HfCo₂, FeGe, FeSi and Cr₃Si lay about 0.1 to 0.2 eV per atom above measured ones, but those of Pt's alloys with Cr or Fe (CrPt₃, FePt, FePt₃ and Fe₃Pt) lay about as far below.", "r²SCAN can give a metal moments that are too large, or that the real one lacks, and can choose the wrong order."], "structure": {"cell": {"a": 8.604, "c": 4.952}, "sites": [["Zr", "2a", 0, 0, 0], ["Fe", "8f", 0.25, 0.25, 0.25], ["Al", "8i", 0.338, 0, 0], ["Al", "8j", 0.2837, 0.5, 0]], "relaxed_in": "r²SCAN", "before_relaxation": {"source": "a calculated one from the Materials Project", "space_group": "I4/mmm", "cell": {"a": 8.557, "c": 4.987}, "sites": [["Zr", "2a", 0, 0, 0], ["Fe", "8f", 0.25, 0.25, 0.25], ["Al", "8i", 0.3367, 0, 0], ["Al", "8j", 0.2819, 0.5, 0]]}}, "values": {"formation_energy_eV_per_atom": -0.379, "energy_above_hull_meV_per_atom": 0, "cohesive_energy_eV_per_atom": 4.46, "band_gap_eV": 0.0, "states_at_fermi_level_per_eV_per_atom": 0.42, "unenhanced_sommerfeld_coefficient_mJ_per_K2_per_mol_of_atoms": 0.98, "density_g_per_cm3": 4.81, "volume_Å3_per_atom": 14.1, "magnetic_order": "ferromagnetic", "kind_of_order_is_decided_in_this_method": true, "net_moment_μB_per_formula_unit": 6.36, "dimensions_of_bonding": 3, "is_polar": false, "nearest_neighbours_Å": {"Fe–Fe": 2.48, "Fe–Al": 2.5, "Zr–Al": 2.91}, "neighbours": {"Zr": "12 Al (4 at 2.91 and 8 at 3.10 Å) and 8 Fe at 3.28 Å", "Fe": "2 Fe at 2.48 Å, 8 Al (4 at 2.50 and 4 at 2.59 Å) and 2 Zr at 3.28 Å [icosahedron]", "Al1": "4 Fe at 2.59 Å, 9 Al (5 at 2.69 to 2.81 and 4 at 3.16 Å) and 1 Zr at 2.91 Å", "Al2": "4 Fe at 2.50 Å, 6 Al (2 at 2.63, 2 at 2.69 and 2 at 2.81 Å) and 2 Zr at 3.10 Å [distorted icosahedron]"}, "lowest_mixture_of_other_formulas": [{"formula": "ZrFe5Al7", "space_group": "Imm2", "share_of_atoms": 0.5, "formation_energy_eV_per_atom": -0.363, "structure_is_by_analogy": true}, {"formula": "FeAl2", "space_group": "I4/mmm", "share_of_atoms": 0.346, "formation_energy_eV_per_atom": -0.251, "structure_is_by_analogy": true}, {"formula": "ZrAl3", "space_group": "I4/mmm", "share_of_atoms": 0.154, "formation_energy_eV_per_atom": -0.525, "structure_is_from": "the Materials Project"}], "energy_above_that_mixture_meV_per_atom": -30}, "notes_on_the_results": {"notes": ["The relaxed crystal is itself among the listed phases, one from the Materials Project, and the Materials Project or the COD lists a sample in its space group."]}, "run_times": {"relaxation_and_ground_state": ["r²SCAN single point, 4 runs (13 atoms): from 4 s (256 k-points, light settings) to 20 s (256 k-points, spin-polarised, light settings) on 4 vCPUs (AMD EPYC), summing to 47 s.", "r²SCAN single point, 17 runs (spin-polarised): from 6 s (13 atoms, 256 k-points, light settings) to 1.8 min (52 atoms, 160 k-points) on 16 vCPUs (AMD EPYC), summing to 9.3 min.", "r²SCAN relaxation, 5 runs (spin-polarised): from 30 s (13 atoms, 256 k-points, 4 steps) to 6.8 min (26 atoms, 128 k-points, 7 steps) on 16 vCPUs (AMD EPYC), summing to 13 min.", "r²SCAN relaxation, with its SCF unconverged (26 atoms, 108 k-points, spin-polarised): 58 s on 16 vCPUs (AMD EPYC).", "r²SCAN single point with band energies (13 atoms, 640 k-points, bands at 140 k-points, spin-polarised): 37 s on 16 vCPUs (AMD EPYC).", "Together these used 6.5 vCPU-hours."]}}